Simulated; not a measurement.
{"formula": "TlFe(PO4)2", "space_group": "I-4m2", "property": "effective masses", "method": {"name": "r²SCAN+U without spin–orbit coupling or phonons, as the bare bands' conductivity masses, averaged over each edge's carriers at 300 K", "program": "The DFT code and BoltzTraP2 26.3.1"}, "notes": ["A carrier's mass is the harmonic mean over directions.", "The distance to the next band is the least at one k-point, among the states within 0.1 eV of the edge.", "The masses are averaged over magnetic domains.", "The moments are held in their order, which a real crystal may have lost at 300 K. Another order, even of nearly the same energy, can halve or double a heavy mass.", "These masses can depend strongly on the U, and with the same U two codes differed by a quarter in one of our tests. Real carriers in such a crystal may hop as small polarons, which are left out.", "The remaining notes are on the crystal's structure and ground state.", "In our tests on oxides, the gap in r²SCAN with a U missed measured ones by 0.5 eV on average, and was about as often too wide as too narrow.", "r²SCAN+U can choose the wrong magnetic order, or give one to a crystal that really has none."], "caution": "Some of these results are doubtful; see the notes after them.", "values": {"electron_mass_mₑ": 16, "electron_masses_by_direction_mₑ": {"in the ab plane": 25, "along c": 9.2}, "electron_density_of_states_mass_mₑ": 12, "effective_density_of_conduction_states_at_300_K_per_cm3": 1e+21, "distance_to_the_next_conduction_band_of_its_spin_eV": 0.03, "hole_mass_mₑ": 3.9, "hole_masses_by_direction_mₑ": {"in the ab plane": 3.0, "along c": 9.4}, "hole_density_of_states_mass_mₑ": 5.0, "effective_density_of_valence_states_at_300_K_per_cm3": 2.8e+20, "distance_to_the_next_valence_band_of_its_spin_eV": 0.05}, "structure": {"cell": {"a": 6.696, "c": 5.847}, "sites": [["Tl", "2a", 0, 0, 0], ["Fe", "2c", 0, 0.5, 0.25], ["P", "2b", 0, 0, 0.5], ["P", "2d", 0, 0.5, 0.75], ["O", "8i", 0.1833, 0, 0.6619], ["O", "8i", 0.3283, 0, 0.0753]], "relaxed_in": "r²SCAN+U (U = 2.5 eV on Fe)", "starting_structure": "a calculated one from the Alexandria database"}, "ground_state": {"method": "r²SCAN+U", "program": "dft", "energy_above_hull_meV_per_atom": 92, "magnetic_order": "antiferromagnetic"}, "notes_on_the_results": {"notes": ["The magnetic cell is twice as large as the crystal's primitive cell. That folds the bands, so the next band can be the same one, brought from another wavevector."], "on_the_method": {"known_error": "We have no test on magnets or on bands as narrow as its electrons' and holes', whose masses depend strongly on the functional and the U, and whose real carriers often hop as small polarons."}}, "run_times": {"this_property": ["r²SCAN+U single point with band energies, 6 runs (24 atoms, 144 k-points, spin-polarised): from 22 s (bands at 1 k-point) to 3.0 min (bands at 320 k-points) on 16 vCPUs (Intel Xeon), summing to 8.5 min.", "BoltzTraP2, band interpolation and Boltzmann transport (24 atoms, 20 bands, 260 irreducible k-points): 8 s on 4 vCPUs (Intel Xeon).", "Together these used 2.3 vCPU-hours."]}}